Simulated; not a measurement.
{"material": "Cd(0001) on V-ended VB₂(0001) (aluminium diboride structure)", "family": "metal films on borides", "design": {"metal": "Cd(0001)", "substrate": "VB2(0001):V"}, "interface": "Cd(0001) on V-ended VB₂(0001) (aluminium diboride structure)", "metal_structure": "hcp", "model": "A clean film on a clean face, at 0 K. It is strained to a common cell with at least six of its atoms to a layer, and never to a smaller one or a multiple of that, even where the two lattices match, so it usually meets the face at many different sites. The work of adhesion is the work to part them, or twice the metal's surface energy if that is less. The contact angle follows from it by the Young–Dupré equation.", "method": "r²SCAN+rVV10 with PAW at 450 eV, in the DFT code. The learned potential PET-MAD searched for the face's reconstruction and the film's placing, and DFT relaxed the lowest that it found, with the ceramic's lower half held and the film's outer layers rigid. There is no dipole correction. Each material's crystal and surface energy, and an insulator's band edges, were calculated once beforehand, and aren't among this design's timed runs.", "check_against_measurements": {"summary": "The work of adhesion was compared with published wetting, mostly read at second hand (Samsonov 1973, Passerone 2006 and 2007, and others). Nearly all is of liquid drops, whose works were divided by 0.78, the median ratio of the liquids' measured tensions to the calculated surface energies. On 18 pairs, changes were 1.21 J/m² off, against 1.36 for predicting none. All 18 were calculated to wet fully, though 13 were measured at over 90°, perhaps on oxidised faces. Each value is then twice the metal's surface energy, whatever the substrate. With one disputed pair, Cu on TiB₂, the method is no better than predicting no change. The height is unchecked. Those pairs are all on TiB₂, ZrB₂ and HfB₂, so the other borides are unchecked, as are films of Sb, Bi and compounds.", "properties": {"work of adhesion": {"bar": "missed, with an error in a change of 1.21 J/m² where at most 0.45 was allowed, and 55% of signs right where 80% were needed", "least_change_taken_as_resolved": "1.3 J/m²"}}}, "caution": "Some of these results are doubtful; see the notes after them.", "work_of_adhesion_J_per_m2": 0.92, "work_to_part_J_per_m2": 3.07, "work_to_part_before_sides_relax_J_per_m2": 3.23, "work_to_part_by_PET_MAD_J_per_m2": 2.95, "contact_angle_degrees": 0, "metal_surface_energy_J_per_m2": 0.46, "ceramic_surface_energy_mean_of_both_faces_J_per_m2": 3.79, "first_layer_above_highest_ceramic_atom_angstrom": 2.31, "first_layer_to_nearest_ceramic_atom": {"Cd–B": {"least_angstrom": 3.62, "mean_angstrom": 3.66}, "Cd–V": {"least_angstrom": 2.85, "mean_angstrom": 2.87}}, "area_angstrom2": 54.0, "film_principal_strains": [0.0049, 0.0049], "angle_as_laid_between_film_shortest_in_plane_bond_and_face_shortest_repeat_degrees": 21.8, "k_mesh": [4, 4, 1], "structure_relaxed_by_PET_MAD": {"cell_angstrom": [[-7.459, 2.584, 0.0], [1.492, -7.751, 0.0], [0.0, 0.0, 29.046]], "elements": ["B", "B", "B", "B", "B", "B", "B", "B", "B", "B", "B", "B", "B", "B", "V", "V", "V", "V", "V", "V", "V", "B", "B", "B", "B", "B", "B", "B", "B", "B", "B", "B", "B", "B", "B", "V", "V", "V", "V", "V", "V", "V", "B", "B", "B", "B", "B", "B", "B", "B", "B", "B", "B", "B", "B", "B", "V", "V", "V", "V", "V", "V", "V", "Cd", "Cd", "Cd", "Cd", "Cd", "Cd", "Cd", "Cd", "Cd", "Cd", "Cd", "Cd", "Cd", "Cd", "Cd", "Cd", "Cd", "Cd", "Cd", "Cd", "Cd", "Cd", "Cd", "Cd", "Cd", "Cd", "Cd", "Cd"], "positions_angstrom": [[-2.983, -3.444, 5.5], [-4.475, -0.861, 5.5], [-5.967, 1.723, 5.5], [0.0, -3.444, 5.5], [-1.492, -0.861, 5.5], [-1.492, -6.028, 5.5], [-5.967, -3.444, 5.5], [-1.492, -4.306, 5.5], [-2.983, -1.722, 5.5], [-4.475, 0.862, 5.5], [-5.967, -1.722, 5.5], [0.0, -1.722, 5.5], [0.0, -6.889, 5.5], [-4.475, -4.306, 5.5], [-2.984, -5.167, 7.028], [-4.475, -2.584, 7.028], [-5.967, 0.0, 7.028], [-0.0, -5.167, 7.028], [-1.492, -2.584, 7.028], [-2.984, 0.0, 7.028], [1.492, -7.751, 7.028], [-2.983, -3.445, 8.507], [-4.475, -0.861, 8.507], [-5.967, 1.722, 8.507], [-0.0, -3.445, 8.507], [-1.492, -0.861, 8.507], [-1.492, -6.029, 8.507], [-5.967, -3.445, 8.507], [-1.492, -4.306, 8.507], [-2.983, -1.722, 8.507], [-4.475, 0.861, 8.507], [-5.967, -1.722, 8.507], [-0.0, -1.722, 8.507], [-0.0, -6.89, 8.507], [-4.475, -4.306, 8.507], [-2.983, -5.167, 10.001], [-4.474, -2.583, 10.001], [-5.966, 0.0, 10.002], [0.001, -5.167, 10.001], [-1.491, -2.583, 10.002], [-2.982, -0.0, 10.002], [0.0, 0.0, 10.002], [-2.982, -3.445, 11.551], [-4.474, -0.861, 11.551], [-5.966, 1.724, 11.55], [0.002, -3.444, 11.551], [-1.492, -0.862, 11.551], [-1.491, -6.029, 11.549], [-5.967, -3.445, 11.551], [-1.491, -4.305, 11.546], [-2.982, -1.722, 11.547], [-4.474, 0.862, 11.546], [-5.966, -1.721, 11.547], [0.001, -1.721, 11.548], [-0.0, -6.889, 11.546], [-4.475, -4.306, 11.547], [-2.98, -5.168, 12.921], [-4.473, -2.586, 12.919], [-5.963, 0.007, 12.923], [-0.0, -5.166, 12.919], [-1.486, -2.585, 12.926], [-2.984, -0.001, 12.922], [-0.003, -0.002, 12.923], [-7.452, 0.876, 15.271], [-8.947, -1.711, 15.257], [-8.958, 3.469, 15.242], [-10.433, 0.828, 15.249], [-10.412, -4.315, 15.262], [-13.405, 0.872, 15.221], [-4.498, -4.318, 15.238], [-8.076, 2.778, 17.984], [-8.594, -0.156, 17.916], [-8.983, -3.137, 17.925], [-10.928, 1.727, 18.023], [-11.307, -1.234, 18.068], [-13.269, 3.51, 17.95], [-6.244, -2.028, 18.131], [-7.503, 1.196, 20.761], [-7.929, -1.756, 20.761], [-9.847, 3.042, 20.761], [-10.273, 0.089, 20.761], [-10.7, -2.864, 20.761], [-12.617, 1.935, 20.761], [-5.585, -3.602, 20.761], [-8.142, 2.796, 23.546], [-8.568, -0.157, 23.546], [-8.995, -3.11, 23.546], [-10.913, 1.688, 23.546], [-11.339, -1.264, 23.546], [-13.257, 3.534, 23.546], [-6.224, -2.003, 23.546]]}, "structure_relaxed_by_DFT": {"cell_angstrom": [[-7.459, 2.584, 0.0], [1.492, -7.751, 0.0], [0.0, 0.0, 29.046]], "elements": ["B", "B", "B", "B", "B", "B", "B", "B", "B", "B", "B", "B", "B", "B", "V", "V", "V", "V", "V", "V", "V", "B", "B", "B", "B", "B", "B", "B", "B", "B", "B", "B", "B", "B", "B", "V", "V", "V", "V", "V", "V", "V", "B", "B", "B", "B", "B", "B", "B", "B", "B", "B", "B", "B", "B", "B", "V", "V", "V", "V", "V", "V", "V", "Cd", "Cd", "Cd", "Cd", "Cd", "Cd", "Cd", "Cd", "Cd", "Cd", "Cd", "Cd", "Cd", "Cd", "Cd", "Cd", "Cd", "Cd", "Cd", "Cd", "Cd", "Cd", "Cd", "Cd", "Cd", "Cd", "Cd", "Cd"], "positions_angstrom": [[-2.983, -3.444, 5.5], [-4.475, -0.861, 5.5], [-5.967, 1.723, 5.5], [0.0, -3.444, 5.5], [-1.492, -0.861, 5.5], [-1.492, -6.028, 5.5], [-5.967, -3.444, 5.5], [-1.492, -4.306, 5.5], [-2.983, -1.722, 5.5], [-4.475, 0.862, 5.5], [-5.967, -1.722, 5.5], [0.0, -1.722, 5.5], [0.0, -6.889, 5.5], [-4.475, -4.306, 5.5], [-2.984, -5.167, 7.028], [-4.475, -2.584, 7.028], [-5.967, 0.0, 7.028], [-0.0, -5.167, 7.028], [-1.492, -2.584, 7.028], [-2.984, 0.0, 7.028], [1.492, -7.751, 7.028], [-2.983, -3.445, 8.507], [-4.475, -0.861, 8.507], [-5.967, 1.722, 8.507], [0.0, -3.445, 8.507], [-1.492, -0.861, 8.507], [-1.492, -6.029, 8.507], [-5.967, -3.445, 8.507], [-1.492, -4.306, 8.507], [-2.983, -1.722, 8.507], [-4.475, 0.861, 8.507], [-5.967, -1.722, 8.507], [0.0, -1.722, 8.507], [0.0, -6.89, 8.507], [-4.475, -4.306, 8.507], [-2.984, -5.168, 10.012], [-4.476, -2.584, 10.011], [-5.967, -0.0, 10.012], [-0.0, -5.168, 10.012], [-1.492, -2.584, 10.011], [-2.984, -0.001, 10.012], [-0.001, -0.0, 10.011], [-2.982, -3.447, 11.55], [-4.477, -0.862, 11.55], [-5.969, 1.723, 11.549], [0.0, -3.445, 11.548], [-1.494, -0.863, 11.546], [-1.493, -6.031, 11.553], [-5.969, -3.446, 11.549], [-1.492, -4.307, 11.547], [-2.983, -1.726, 11.546], [-4.476, 0.86, 11.547], [-5.967, -1.722, 11.55], [-0.001, -1.722, 11.543], [-0.003, -6.891, 11.546], [-4.478, -4.308, 11.549], [-2.984, -5.169, 12.898], [-4.472, -2.588, 12.893], [-5.969, 0.011, 12.899], [-0.001, -5.166, 12.895], [-1.484, -2.585, 12.9], [-2.987, -0.01, 12.899], [-0.012, -0.004, 12.898], [-7.455, 0.879, 15.237], [-8.951, -1.71, 15.21], [-8.974, 3.468, 15.208], [-10.429, 0.821, 15.211], [-10.421, -4.318, 15.227], [-13.407, 0.882, 15.174], [-4.516, -4.321, 15.191], [-8.083, 2.765, 17.956], [-8.604, -0.159, 17.884], [-8.995, -3.137, 17.908], [-10.936, 1.73, 17.994], [-11.314, -1.23, 18.036], [-13.278, 3.499, 17.946], [-6.259, -2.041, 18.086], [-7.499, 1.196, 20.652], [-7.925, -1.756, 20.652], [-9.843, 3.042, 20.652], [-10.27, 0.089, 20.652], [-10.696, -2.864, 20.652], [-12.614, 1.935, 20.652], [-5.581, -3.602, 20.652], [-8.139, 2.796, 23.437], [-8.565, -0.157, 23.437], [-8.991, -3.11, 23.437], [-10.909, 1.689, 23.437], [-11.335, -1.264, 23.437], [-13.253, 3.534, 23.437], [-6.221, -2.002, 23.437]]}, "work_of_adhesion_is_capped": "The calculated work to part is larger than the metal's own work of cohesion, so the work of adhesion is the latter. The work to part is the interface's, and a margin of under about 0.1 J/m² doesn't settle which would break first.", "notes_on_the_results": {"warnings": ["The first layer's atoms have moved sideways against one another by 1.0 Å in rms, so that layer has turned or rearranged under the rest of the film, and the results are for that structure. In PET-MAD this placing takes 2.95 J/m² to part, against a median of 2.95 for all 16.", "Relaxed from where they part, the two sides would give 3.19 J/m². The work to part is less, since a side lies lower when it's relaxed as it was first made."]}, "run_times": ["search of a film's placings with PET-MAD (91 atoms): 46 s on 16 vCPUs (Intel Xeon).", "r²SCAN+rVV10 relaxation of a slab, 5 runs (28 to 91 atoms): 29 to 147 s each on 16 vCPUs (AMD EPYC, Intel Xeon)."]}